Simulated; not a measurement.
{"formula": "RbLiCeBr6", "space_group": "P-31c", "property": "relaxed structure and formation energy", "method": {"name": "r²SCAN+rVV10", "program": "dft", "known_error": "On compounds with a large volume per atom in our tests, it missed measured formation enthalpies by 0.06 eV per atom and volumes by 1.7% on average. Its competing phases and elements may have used any of our builds. Put on one zero, their energies agreed within 0.13 meV per atom in nine of ten, but about one magnetic run in fifty ended in another state."}, "notes": ["A learned potential took the relaxation's first steps, and DFT finished it. No distortion of lower symmetry was looked for, except any that an order of spins or orbitals brings, so the crystal may be unstable against one.", "The hull is built from a list of measured and predicted phases of these elements, in the same method. Most of those were relaxed by a learned potential and then loosely by DFT, which in a few left the potential's cell as it was.", "The formation energy is relative to bcc Rb, bcc Li, fcc Ce and solid Br₂.", "Our list of phases has no other structure of this formula, so none was compared.", "r²SCAN leaves the 4f electron of trivalent Ce at the Fermi level, which can make an insulator a metal. A partly filled 4f shell has several states in r²SCAN, and a calculation can end in one that is up to 0.1 eV per atom above the lowest.", "The gap of a halide in r²SCAN+rVV10 is typically 25 to 35% too narrow, by our tests."], "caution": "Some of these results are doubtful; see the notes after them.", "values": {"formation_energy_eV_per_atom": -1.806, "energy_above_hull_meV_per_atom": 32, "cohesive_energy_eV_per_atom": 3.55, "band_gap_eV": 1.52, "gap_is_direct": true, "least_direct_gap_eV": 1.52, "density_g_per_cm3": 3.66, "volume_Å3_per_atom": 35.87, "magnetic_order": "none", "dimensions_of_bonding": 3, "is_polar": false, "nearest_neighbours_Å": {"Li–Br": 2.74, "Ce–Br": 2.79, "Rb–Br": 3.36}, "neighbours": {"Rb": "6 Br at 3.36 Å [RbBr₆ octahedron, angles 86 to 94°]", "Li": "6 Br at 2.74 Å [LiBr₆ octahedron, angles 85 to 98°]", "Ce": "6 Br at 2.79 Å [CeBr₆ octahedron, angles 83 to 98°]", "Br": "1 Li at 2.74 Å, 1 Ce at 2.79 Å and 1 Rb at 3.36 Å"}, "lowest_mixture_of_other_formulas": [{"formula": "Li2CeBr6", "space_group": "P-31c", "share_of_atoms": 0.5, "formation_energy_eV_per_atom": -1.749, "structure_is_by_analogy": true}, {"formula": "Rb2CeBr6", "space_group": "P2_1/c", "share_of_atoms": 0.5, "formation_energy_eV_per_atom": -1.926, "structure_is_from": "Alexandria"}], "energy_above_that_mixture_meV_per_atom": 32}, "structure": {"cell": {"a": 7.118, "c": 14.715}, "sites": [["Rb", "2b", 0, 0, 0], ["Li", "2c", "1/3", "2/3", 0.25], ["Ce", "2d", "2/3", "1/3", 0.25], ["Br", "12i", 0.0051, 0.3741, 0.141]], "relaxed_in": "r²SCAN+rVV10", "before_relaxation": {"source": "a calculated one from the Alexandria database", "space_group": "P-31c", "cell": {"a": 7.242, "c": 15.385}, "sites": [["Rb", "2b", 0, 0, 0], ["Li", "2c", "1/3", "2/3", 0.25], ["Ce", "2d", "2/3", "1/3", 0.25], ["Br", "12i", 0.0013, 0.3722, 0.1452]]}}, "notes_on_the_results": {"notes": ["Through its 6 Br, Li shares edges with 3 Ce. Through its 6 Br, Ce shares edges with 3 Li. That count leaves out Rb.", "No moments survive from a start with parallel spins.", "The band gap is direct, at Γ.", "Its Ce comes out tetravalent, with no moment, which is doubtful in a compound without N, O, F or Cl: in our tests Ce was trivalent in all 30 such compounds that had a gap and a measured structure, though most of their formulas ask for that. So the real crystal, if it exists, may have moments on Ce, and then a narrower gap or none, whatever the method's usual error."]}, "run_times": {"relaxation_and_ground_state": ["The learned potential PET-MAD, first guess at the structure, which DFT may not use (18 atoms): 17 s on 4 vCPUs (AMD EPYC).", "r²SCAN+rVV10 single point (18 atoms, 32 k-points, spin-polarised): 7 s on 16 vCPUs (AMD EPYC).", "r²SCAN+rVV10 relaxation, 2 runs (18 atoms): 8 s (75 k-points, 2 steps) and 9 s (32 k-points, 8 steps) on 16 vCPUs (AMD EPYC).", "r²SCAN+rVV10 single point with band energies, 2 runs (18 atoms, 32 k-points): 9 s (bands at 28 k-points) and 11 s (bands at 22 k-points) on 16 vCPUs (AMD EPYC).", "Together these used 13 vCPU-minutes."]}}